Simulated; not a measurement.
{"property": "core-level binding energies and their shifts (XPS)", "surface": "α-cristobalite SiO₂(101) with 2.4 OSiMe₃ and 2.4 OH per nm²", "species": "SiH2 (silylene), adsorbed whole. Its Si is bonded to 1 O of the surface.", "structure_from": "r²SCAN+rVV10 in our DFT code relaxed it, after a search with a learned potential. It's the lowest structure found in which the adsorbate stays whole, but the search also met a lower product of a reaction. In that functional it lies at -1.14 eV from the clean slab and the free adsorbate.", "series": ["Core levels after adsorption of SiHx on α-cristobalite SiO₂(101) with 2.4 OSiMe₃ and 2.4 OH per nm², changing the number of H", "Core levels after adsorption of SiH2 on the metals, nitrides and oxides that meet in selective deposition, changing the surface"], "slab": "The slab was cut from the bulk crystal, with two sheets of tetrahedra. Its lowest layers are held at the bulk's places, and their cut bonds are capped with H. Its top was annealed with the learned potential PET-MAD-S 1.6, and r²SCAN+rVV10 then chose among several forms. SiMe₃ took the place of H in half of the silanols. Here its cell has 64 O, 37 Si, 50 H and 12 C in all, on 1.63 nm², which makes 0.61 of the added species per nm². The groups are crowded, and this is one of several ways to place them.", "definition": "A binding energy is the energy that takes one electron out of that atom's core shell, with the other electrons relaxed and the nuclei held, as in the main line of an X-ray photoelectron spectrum (XPS). It counts from the clean face's vacuum level, with the substrate's own lines held where they are on the clean face, as spectra are aligned in practice. A measured spectrum counts from the sample's Fermi level, and so lies several eV lower, so it's the distances between the lines here, the substrate's included, that compare with one. A shift is this line less the other, so that a positive one is a higher binding energy. Its initial-state part is the change in the depth of the shell's Kohn–Sham level without a hole, and its final-state part is the rest, which is negative where the hole is better screened. Satellites, multiplets and vibrations are left out.", "method": "Plane-wave PAW DFT in VASP 6.6.1, in r²SCAN, HSE06 and PBEsol, all on that one structure, with a cutoff of 450 eV, real-space projectors, Gaussian smearing of 0.05 eV, the Γ point, and the Coulomb kernel cut off across the vacuum. The PAW files are O, Si_GW, H and C. Each energy is the difference of two self-consistent total energies, with and without the hole (ΔSCF). The hole is spherical and has no spin, and the rest of the core is frozen. The runs have no spin. The electron leaves the slab. Our own classical correction turns the thin slab, with a hole in every cell, into a thick solid with one hole. It treats the hole as a charge in a layered dielectric (after Komsa and Pasquarello, Phys. Rev. Lett. 110, 095505, 2013), whose permittivity is the slab's own answer to a field in r²SCAN. With a hole the bands' fillings are held, with few or no empty bands, so VASP's warnings of too few bands and of their order are expected. The energy is minimised until a step gains under 3 meV, or for at most 16 steps (twice, if those still gain over 30), in PBEsol from the ground state's orbitals, and then in each other functional from the last one's. That aims at the state which grows out of the ground state, though where the hole pulls an empty level down, electrons can drift into it. Charges are Bader's, from critic2, and count the hole's own. They're only a rough guide to a shift, since a hole makes its atom's basin swell, and the border between two atoms of one element moves easily. So a species' gain of Bader electrons overstates what the hole draws from the slab, most of all where its atom is bonded to the surface. A bond here is a distance within about 0.4 Å of the sum of two covalent radii.", "scale": "The calculation gives only differences, so each functional is made to match one measured line of each element, which no shift depends on: Si 2p3/2 at 107.1 eV in SiH4 gas (our estimate from the 107.3 eV that Ozaki et al., 2016 give for Si 2p, which we take for the doublet's centre); O 1s at 539.9 eV in H2O gas (as given by Ozaki et al., 2016).", "known_errors": "Our lab check was on OH, water and small molecules on oxides, half of them on TiO₂. r²SCAN missed 14 measured shifts between two lines of one element in one sample by 0.30 eV on average, or 11% of their mean size (HSE06 by 0.31 eV and PBEsol by 0.29 eV), and by 1.1 at most, and had the right sign in 14 of the 14 of 0.2 eV or more. It missed 4 distances between lines of unlike elements by 0.34 eV on average, or 0.16% (HSE06 by 0.26 eV and PBEsol by 0.53 eV), and by 0.5 at most. That met our own marks. It had no case like this one, with such a species on this sort of substrate, so these values' errors may be larger. On the molecules by which we chose the PAW files, r²SCAN's shifts differed on average from those of all-electron PySCF, whose whole core relaxes, by 0.18 eV for Si (7%; 6 molecules; 0.11 eV in the final-state part alone) and 0.03 eV for O (2%; 8 molecules; 0.05 eV in the final-state part alone). In tests on a few insulators and semiconductors, a line moved by 0.03 eV on average and 0.16 at most with the holes twice as far apart, at the same coverage (21 holes, in PBEsol); by 0.03 eV on average and 0.10 at most with a thicker slab (9 holes, in PBEsol); by 0.01 eV on average and 0.08 at most with a finer k-mesh (15 holes, in PBEsol); by 0.03 eV on average and 0.13 at most with a cutoff of 600 eV and exact projectors (9 holes, in r²SCAN). Between our thin slabs of one compound, the distance of the substrate's own lines from each other varies by up to about 0.4 eV (0.7 in SrTiO₃). No shift of a surface species from a free molecule was checked against measurements, and such a one also has the error of the face's vacuum level. The lines are for this coverage, and include the field of the species in the other cells. In three PBEsol tests outside metals, a quarter of the coverage moved a line by 0.14 to 0.37 eV, or 14 to 27% of the species' change to the vacuum level. A line also depends on its structure: bonds 0.02 Å shorter moved one molecule's Hf 4f by 0.22 eV.", "substrate": {"about": "Its own lines are of a hole on one atom near the clean slab's middle, which is only 7 Å under its outermost atoms, moved by their initial-state shifts to the mean of that element's atoms there.", "binding_energy_eV": {"Si 2p3/2": {"r²SCAN": 107.84, "HSE06": 107.87, "PBEsol": 107.58}, "O 1s": {"r²SCAN": 537.27, "HSE06": 537.23, "PBEsol": 537.22}}, "electronic_permittivity_in_the_slab's_middle_in_r²SCAN": 2.2, "change_of_the_vacuum_level_from_the_clean_face's_in_r²SCAN_eV": 0.23}, "lines": [{"line": "Si 2p3/2", "atom": "Si1", "which_is": "Si in SiH2, bonded to 2 H, and to O of the surface", "atoms_like_it_with_itself": 1, "bond_lengths_ang": {"H": [1.51, 1.51], "surface O": [2.0]}, "height_over_the_clean_face's_outermost_heavy_atom_ang": -1.9, "binding_energy_eV": {"r²SCAN": 105.06, "HSE06": 105.12, "PBEsol": 105.13}, "shifts": [{"from": "the substrate's own line", "eV": {"r²SCAN": -2.78, "HSE06": -2.75, "PBEsol": -2.46}, "initial-state_part_in_r²SCAN_eV": -2.36, "final-state_part_in_r²SCAN_eV": -0.42}, {"from": "free SiH2's Si bonded to 2 H", "eV": {"r²SCAN": -3.22, "HSE06": -3.19, "PBEsol": -3.29}, "initial-state_part_in_r²SCAN_eV": -1.48, "final-state_part_in_r²SCAN_eV": -1.74}], "in_r²SCAN": {"bader_charge_without_and_with_the_hole_e": [1.43, 1.23], "species'_gain_of_bader_electrons_with_the_hole": 0.34, "correction_for_the_hole's_images_already_included_eV": 2.13}}, {"line": "O 1s", "atom": "O2", "which_is": "surface O bonded to H and Si, and to Si of the species", "atoms_like_it_with_itself": 1, "bond_lengths_ang": {"H": [0.97], "Si": [1.68], "species Si": [2.0]}, "height_over_the_clean_face's_outermost_heavy_atom_ang": -3.3, "binding_energy_eV": {"r²SCAN": 539.24, "HSE06": 539.17, "PBEsol": 539.14}, "shifts": [{"from": "the substrate's own line", "eV": {"r²SCAN": 1.97, "HSE06": 1.94, "PBEsol": 1.92}, "initial-state_part_in_r²SCAN_eV": 1.88, "final-state_part_in_r²SCAN_eV": 0.09}], "in_r²SCAN": {"bader_charge_without_and_with_the_hole_e": [-1.5, -0.99], "correction_for_the_hole's_images_already_included_eV": 2.07}}], "agreement_of_the_functionals": {"shifts_whose_sign_they_agree_on": 3, "shifts_whose_sign_they_disagree_on": 0, "their_mean_span": "0.16 eV, or 6% of the shifts' mean size"}, "clean_face's_top_atoms'_binding_energies_in_r²SCAN_eV": ["Si bonded to O and 3 C, 1.4 Å deep: 105.70", "O bonded to H and Si, 3.3 Å deep: 537.76", "Si bonded to 4 O, 4.9 Å deep: 107.86", "O bonded to 2 Si, 2.7 Å deep: 536.72", "Si bonded to 4 O, 4.3 Å deep: 107.73"], "structure": {"about": "In Å, with z along the outward normal. The atoms with lines are numbered, and the rest of the species and the slab's nearest atoms follow.", "cell_ang": [[12.857, 0.0, 0.0], [-2.052, 12.692, 0.0], [0.0, 0.0, 23.0]], "atoms": ["Si1 0.00 0.00 0.00", "O2 -1.01 0.99 -1.42", "H -1.28 -0.31 0.75", "H 0.24 1.32 0.69", "H -1.35 1.84 -1.13", "Si -1.19 0.51 -3.02", "H 1.48 2.36 2.11", "H 1.66 -1.47 -1.08", "H -1.04 3.21 1.65", "H -3.52 -1.36 0.89", "H -2.86 -1.62 -0.71", "O -0.36 -0.85 -3.07", "O -0.55 1.64 -3.96", "O -2.73 0.25 -3.37", "O 2.59 2.04 -0.80", "C 2.56 2.47 2.07", "C -3.55 -2.03 0.03", "H -0.61 -3.19 0.63", "H -1.43 -2.92 2.16", "H 0.38 4.25 1.79", "H 3.01 1.52 2.37", "C -0.71 4.23 1.82", "C -1.35 -3.61 1.32", "Si 3.17 3.05 0.41", "O 2.35 -2.09 -1.41", "Si 0.18 3.10 -3.93", "H 3.49 -0.22 -0.16", "O 1.41 3.12 -2.90"]}, "run_times": ["the ground state of a slab in VASP, in PBEsol and then r²SCAN and then HSE06, with its answer to a field (163 atoms): 1,399 s on 16 vCPUs (AMD EPYC).", "a core hole of a slab in VASP, in PBEsol and then r²SCAN and then HSE06, 2 runs (163 atoms): 960 to 993 s each on 16 vCPUs (Intel Xeon)."]}